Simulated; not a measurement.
{"material": "amorphous SiO₂/largely crystalline HfO₂ with an oxide layer of 75% Th and 25% B", "family": "dipole layers between amorphous silica and largely crystalline hafnia", "design": {"dopant": "B", "codopant": "Th", "share": 75}, "added_cations_1e14_per_cm2": {"B": 1.81, "Th": 5.44}, "method": "Learned potentials made this structure. NEP89 quenched the two films, and PET-MAD relaxed them, and then, with every mass set to 25 u, melted the middle of the stack at 5000 K, held it at 3200 K for 4.5 ps, cooled it to 1400 K in 9 ps and then to 100 K, and relaxed it. r²SCAN at 500 eV (PAW, Γ point, dipole correction) then relaxed it for up to 12 steps, towards 0.12 eV/Å. Atoms tagged 0 stayed where the potentials put them, and those tagged 2 moved as one body. The undoped stacks' and crystalline oxides' values were calculated beforehand in the DFT code, with the same PAW files. A threshold shift is the vacuum step of a blank, which is the same stack with a layer of HfO₂, less this stack's.", "check_against_measurements": "This method missed its check: for six elements, differences between mean shifts were 0.32 V off, where 0.25 was allowed and predicting no change gives 0.44. That supports a large change's direction, and not its size. The other quantities are unchecked. No measured shift was compared for B. No measured shift was compared for Th.", "limits": "There is no silicon channel, gate metal or fixed charge, and the layer was put at the interface by hand. The potentials have no explicit long-range electrostatics. PET-MAD's energies favour large dipoles more than r²SCAN's do, so it probably exaggerates differences between layers. The slab's free faces can set its gap. The melt's height is fixed by an assumed volume for each oxide, which the added thickness mostly repeats.", "note": "This is one small glass. Its step scatters from glass to glass by 0.6 to 1.2 V, depending on the layer, so only the mean of many is a prediction. A state's shares are as the DFT code divides it among the atoms, and another division would give other shares.", "zero_of_the_shifts": "The blank only adds HfO₂ to HfO₂, which should shift nothing, yet its vacuum step lies 0.26 ± 0.05 V from that of the stack with no layer, for an unknown cause. So the zero of these shifts is unsure by about that much, and those from the blank were mostly more negative than the measured ones.", "threshold_shift_of_all_cells_V": {"mean": -0.376, "standard_error": 0.064, "cells": 128, "mean_from_the_stack_with_no_layer": -0.111}, "r2SCAN": {"vacuum_step_hafnia_less_silica_eV": -0.733, "slab_gap_eV": 4.221, "highest_filled_state_shares": {"O": 0.95, "Si": 0.0, "Hf": 0.04, "Th": 0.01, "B": 0.0}, "lowest_empty_state_shares": {"O": 0.4, "Si": 0.0, "Hf": 0.38, "Th": 0.22, "B": 0.0}, "threshold_shift_V": -0.792, "largest_force_left_eV_per_angstrom": 0.582, "dopants": {"B": {"effective_coordination_number": 2.96, "oxygen_bond_angstrom": 1.365, "share_of_its_oxygens_on_Si": 0.17, "share_of_its_oxygens_on_Hf": 0.33}, "Th": {"effective_coordination_number": 5.8, "oxygen_bond_angstrom": 2.326, "share_of_its_oxygens_on_Si": 0.25, "share_of_its_oxygens_on_Hf": 0.66}}, "Si_O_Si_bridges": 43, "oxygens_on_one_Si": 10, "O_O_bonds": 0}, "structure_from_the_learned_potentials": {"cell_angstrom": [10.5, 10.5, 30.0], "elements": "O Si Si O O O Si O O O O Si O Si Si O Si Si O O O Si Si O O O O O O O O O Si O O O Si Si O O O Si O O O O Si O Si O Si O O O O Si O O Si Si O O Si Si O O Si O Si O O O Hf O O Hf O O Hf O O O Hf Hf Hf O O Hf O O Hf O O Hf O O O Hf O O O O O O Hf Hf O O O O O O O O O O O Hf Hf O O O O O O Hf Hf O O Hf O O Hf Hf Hf O O O O Hf O Hf Hf Hf Th O Th B O O Th O Th O Th O O O O B O O O Th O O O", "tags": "11011110011110101111101110110111100101000000001100000110011111001001000012212211222112212211122211111112211121121222122111212212221122222111122111111111111111111111111", "positions_angstrom": [[1.314, 2.49, 9.957], [1.886, 8.235, 9.634], [0.545, 3.571, 9.051], [0.214, 2.424, 12.519], [10.163, 4.369, 10.173], [5.379, 1.866, 13.812], [3.79, 2.311, 13.698], [4.433, 6.752, 5.464], [5.133, 9.379, 5.96], [7.531, 9.723, 9.863], [4.787, 5.354, 9.709], [8.721, 4.994, 10.578], [7.975, 1.101, 13.336], [8.955, 9.348, 7.1], [4.299, 9.096, 11.272], [5.259, 4.156, 5.52], [0.515, 9.405, 11.896], [8.204, 9.945, 13.25], [4.555, 6.776, 13.991], [3.554, 3.391, 12.554], [7.628, 3.445, 13.961], [8.358, 6.497, 8.354], [2.715, 9.916, 13.78], [5.944, 4.862, 12.481], [3.456, 3.002, 15.176], [4.256, 7.725, 7.901], [8.789, 6.481, 9.908], [8.622, 5.016, 12.18], [6.817, 6.023, 8.277], [2.799, 1.033, 13.612], [9.462, 9.598, 12.294], [6.847, 9.204, 12.868], [6.209, 0.183, 9.552], [9.848, 2.943, 8.076], [9.446, 10.3, 8.314], [3.95, 9.388, 12.85], [4.066, 5.213, 5.898], [0.438, 1.687, 11.112], [5.896, 3.523, 7.93], [5.955, 1.586, 6.004], [10.474, 4.151, 5.787], [6.244, 3.152, 6.384], [1.408, 8.662, 8.137], [2.59, 8.597, 5.896], [10.284, 9.016, 6.175], [8.441, 7.936, 7.674], [7.354, 4.921, 13.198], [9.484, 1.316, 10.494], [6.064, 0.06, 6.618], [7.864, 3.404, 6.197], [1.165, 8.214, 6.604], [2.559, 4.74, 5.45], [1.379, 4.453, 7.953], [7.233, 1.48, 9.333], [1.149, 0.262, 11.283], [1.242, 4.994, 6.402], [0.971, 6.608, 6.433], [2.544, 6.675, 9.59], [6.894, 1.958, 14.318], [8.554, 0.488, 9.493], [5.182, 10.37, 10.738], [7.33, 4.291, 10.031], [9.262, 3.897, 6.862], [3.867, 6.323, 8.691], [3.024, 9.186, 10.238], [5.434, 0.229, 8.118], [4.122, 8.143, 6.303], [0.686, 8.249, 10.746], [6.134, 4.733, 8.991], [9.126, 5.378, 7.504], [7.634, 10.082, 6.461], [3.843, 5.244, 7.497], [3.68, 2.424, 19.344], [5.651, 7.675, 22.733], [5.649, 10.398, 22.54], [8.964, 10.342, 16.535], [9.15, 7.675, 22.732], [7.402, 5.189, 24.494], [9.716, 2.596, 14.22], [7.454, 6.432, 20.989], [9.153, 10.398, 22.54], [0.4, 2.748, 24.545], [9.15, 3.896, 24.121], [0.439, 7.479, 18.315], [8.981, 5.244, 20.324], [3.899, 5.189, 24.495], [9.148, 2.424, 22.732], [0.489, 2.211, 19.008], [3.899, 7.997, 24.547], [7.4, 2.747, 24.55], [9.095, 10.214, 20.346], [0.371, 0.87, 20.828], [7.467, 6.114, 14.277], [9.152, 9.145, 24.123], [0.401, 7.997, 24.546], [0.401, 10.44, 24.497], [7.26, 9.209, 20.028], [2.292, 5.253, 20.374], [5.741, 6.723, 18.779], [2.532, 5.654, 14.023], [9.978, 8.885, 17.271], [4.659, 9.559, 19.079], [0.721, 3.137, 17.337], [0.399, 5.19, 24.495], [2.151, 3.895, 24.121], [6.366, 8.481, 18.18], [3.803, 6.539, 20.93], [2.272, 0.898, 18.714], [7.4, 10.438, 24.497], [5.56, 1.708, 19.102], [0.038, 8.815, 20.022], [9.152, 5.149, 22.537], [9.243, 6.312, 18.646], [2.151, 10.398, 22.54], [5.651, 5.149, 22.539], [5.651, 2.424, 22.734], [7.546, 1.148, 20.839], [5.651, 3.896, 24.122], [7.4, 6.56, 23.021], [3.877, 0.984, 20.915], [1.879, 3.273, 20.036], [7.318, 1.639, 15.806], [2.151, 2.423, 22.732], [8.394, 9.411, 14.784], [3.9, 2.748, 24.548], [3.9, 1.309, 23.023], [5.683, 5.582, 20.32], [7.401, 7.997, 24.549], [2.149, 5.149, 22.538], [2.151, 9.145, 24.122], [0.411, 6.067, 20.858], [2.166, 8.688, 18.284], [0.399, 6.559, 23.02], [5.651, 9.145, 24.123], [0.399, 1.309, 23.022], [2.15, 7.675, 22.73], [3.9, 10.439, 24.498], [10.214, 4.273, 15.025], [7.102, 4.21, 19.8], [3.46, 9.805, 17.149], [1.376, 9.16, 13.23], [7.399, 1.309, 23.023], [3.9, 6.56, 23.021], [5.786, 0.146, 20.405], [6.206, 8.126, 14.726], [3.592, 3.272, 17.466], [1.811, 4.789, 16.351], [3.498, 6.3, 14.777], [4.755, 7.559, 11.241], [7.31, 10.255, 17.613], [2.144, 9.763, 20.3], [1.827, 5.865, 18.548], [3.923, 5.571, 12.108], [10.096, 1.172, 15.444], [7.56, 2.487, 18.387], [2.814, 9.473, 15.306], [4.064, 1.13, 16.579], [3.518, 6.301, 16.103], [0.37, 6.525, 16.494], [3.737, 2.413, 16.416], [9.436, 0.851, 18.59], [5.088, 8.849, 16.584], [7.74, 4.085, 17.007], [8.759, 5.799, 16.311], [9.515, 3.419, 19.616], [7.333, 7.565, 16.597], [4.2, 4.171, 20.086]]}, "structure_after_r2SCAN": {"cell_angstrom": [10.5, 10.5, 30.0], "elements": "O Si Si O O O Si O O O O Si O Si Si O Si Si O O O Si Si O O O O O O O O O Si O O O Si Si O O O Si O O O O Si O Si O Si O O O O Si O O Si Si O O Si Si O O Si O Si O O O Hf O O Hf O O Hf O O O Hf Hf Hf O O Hf O O Hf O O Hf O O O Hf O O O O O O Hf Hf O O O O O O O O O O O Hf Hf O O O O O O Hf Hf O O Hf O O Hf Hf Hf O O O O Hf O Hf Hf Hf Th O Th B O O Th O Th O Th O O O O B O O O Th O O O", "tags": "11011110011110101111101110110111100101000000001100000110011111001001000012212211222112212211122211111112211121121222122111212212221122222111122111111111111111111111111", "positions_angstrom": [[1.295, 2.52, 10.016], [1.948, 8.252, 9.616], [0.545, 3.571, 9.051], [0.158, 2.366, 12.608], [10.164, 4.403, 10.153], [5.504, 1.799, 13.844], [3.943, 2.316, 13.751], [4.433, 6.752, 5.464], [5.133, 9.379, 5.96], [7.544, 9.728, 9.862], [4.779, 5.334, 9.698], [8.746, 5.063, 10.572], [7.733, 0.754, 12.799], [8.955, 9.348, 7.1], [4.303, 9.127, 11.211], [5.259, 4.156, 5.52], [0.6, 9.385, 11.934], [8.186, 9.688, 13.051], [4.52, 6.967, 13.863], [3.722, 3.394, 12.602], [7.765, 3.306, 13.506], [8.358, 6.497, 8.354], [2.798, 9.967, 13.808], [6.017, 5.058, 12.5], [3.697, 3.02, 15.242], [4.256, 7.725, 7.901], [8.815, 6.535, 9.884], [8.686, 5.234, 12.16], [6.817, 6.023, 8.277], [2.889, 1.091, 13.682], [9.519, 9.398, 12.186], [6.948, 8.687, 12.805], [6.234, 0.196, 9.543], [9.848, 2.943, 8.076], [9.446, 10.3, 8.314], [3.931, 9.451, 12.762], [4.066, 5.213, 5.898], [0.429, 1.689, 11.18], [5.896, 3.523, 7.93], [5.955, 1.586, 6.004], [10.474, 4.151, 5.787], [6.244, 3.152, 6.384], [1.408, 8.662, 8.137], [2.59, 8.597, 5.896], [10.284, 9.016, 6.175], [8.441, 7.936, 7.674], [7.455, 4.902, 13.162], [9.512, 1.302, 10.493], [6.064, 0.06, 6.618], [7.864, 3.404, 6.197], [1.165, 8.214, 6.604], [2.559, 4.74, 5.45], [1.379, 4.453, 7.953], [7.259, 1.485, 9.313], [1.171, 0.266, 11.315], [1.242, 4.994, 6.402], [0.971, 6.608, 6.433], [2.533, 6.673, 9.543], [7.115, 1.824, 13.881], [8.576, 0.49, 9.504], [5.229, 10.403, 10.749], [7.346, 4.333, 10.046], [9.262, 3.897, 6.862], [3.867, 6.323, 8.691], [3.085, 9.264, 10.11], [5.434, 0.229, 8.118], [4.122, 8.143, 6.303], [0.86, 8.211, 10.822], [6.134, 4.733, 8.991], [9.126, 5.378, 7.504], [7.634, 10.082, 6.461], [3.843, 5.244, 7.497], [4.109, 2.494, 19.422], [6.09, 7.705, 22.82], [6.089, 10.428, 22.627], [9.242, 10.276, 16.361], [9.59, 7.704, 22.819], [7.842, 5.218, 24.581], [9.84, 2.535, 14.468], [7.896, 6.517, 21.075], [9.592, 10.428, 22.627], [0.839, 2.778, 24.631], [9.59, 3.925, 24.208], [0.804, 7.553, 18.303], [9.424, 5.309, 20.435], [4.339, 5.219, 24.582], [9.588, 2.454, 22.819], [0.916, 2.22, 19.127], [4.339, 8.027, 24.634], [7.839, 2.777, 24.637], [9.547, 10.238, 20.431], [0.836, 0.877, 20.92], [7.585, 5.858, 14.47], [9.591, 9.174, 24.21], [0.84, 8.027, 24.633], [0.841, 10.469, 24.584], [7.708, 9.32, 19.969], [2.716, 5.308, 20.435], [6.21, 6.848, 18.852], [2.676, 5.617, 14.147], [10.245, 8.878, 17.254], [5.061, 9.61, 19.179], [1.108, 3.133, 17.452], [0.839, 5.219, 24.582], [2.59, 3.924, 24.208], [6.742, 8.624, 18.189], [4.227, 6.608, 21.007], [2.704, 0.939, 18.777], [7.84, 10.467, 24.584], [5.985, 1.754, 19.229], [0.473, 8.846, 20.057], [9.592, 5.178, 22.624], [9.653, 6.315, 18.716], [2.591, 10.427, 22.627], [6.09, 5.179, 22.625], [6.09, 2.454, 22.821], [7.968, 1.181, 20.937], [6.09, 3.925, 24.208], [7.839, 6.59, 23.108], [4.288, 1.03, 21.0], [2.317, 3.32, 20.122], [8.015, 1.619, 15.207], [2.59, 2.453, 22.819], [8.499, 9.416, 14.652], [4.34, 2.778, 24.634], [4.34, 1.338, 23.11], [6.116, 5.697, 20.386], [7.84, 8.026, 24.635], [2.589, 5.178, 22.625], [2.59, 9.174, 24.209], [0.845, 6.106, 20.965], [2.52, 8.761, 18.311], [0.839, 6.589, 23.107], [6.091, 9.175, 24.21], [0.838, 1.339, 23.108], [2.59, 7.705, 22.817], [4.34, 10.468, 24.585], [10.404, 4.218, 15.192], [7.542, 4.303, 19.926], [3.765, 9.882, 17.137], [1.406, 9.246, 13.33], [7.839, 1.339, 23.11], [4.339, 6.59, 23.107], [6.196, 0.188, 20.501], [6.363, 7.9, 14.804], [4.008, 3.303, 17.523], [2.17, 4.794, 16.465], [3.672, 6.343, 14.769], [4.692, 7.575, 11.124], [7.652, 10.445, 17.511], [2.589, 9.79, 20.367], [2.221, 5.932, 18.618], [3.957, 5.588, 12.11], [10.522, 1.12, 15.58], [8.024, 2.518, 18.645], [3.036, 9.529, 15.334], [4.458, 1.169, 16.586], [3.93, 6.307, 16.075], [0.697, 6.5, 16.539], [4.093, 2.448, 16.463], [9.826, 0.879, 18.742], [5.39, 8.911, 16.631], [8.096, 3.941, 17.042], [9.053, 5.758, 16.441], [9.957, 3.456, 19.772], [7.664, 7.617, 16.629], [4.639, 4.267, 20.092]]}, "run_times": ["melt and quench of 2 cells with the learned potential PET-MAD, 64 runs (167 atoms): 2,367 to 5,486 s each on 4 vCPUs (AMD EPYC, Intel Xeon).", "r²SCAN relaxation, 128 runs (167 atoms): 151 to 1,305 s each on 16 vCPUs (AMD EPYC, Intel Xeon).", "HSE06 single point, 4 runs (167 atoms): 779 to 1,494 s each on 16 vCPUs (AMD EPYC, Intel Xeon)."]}